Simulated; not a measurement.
{"formula": "CuZnAuF6", "space_group": "C2/c", "property": "refractive index and optical absorption", "method": {"name": "r²SCAN by independent particles, moved to HSE06's gap, without excitons, local fields, phonons or spin–orbit coupling", "program": "dft", "known_error": "We have no test on magnets, and in our tests on 54 other crystals with direct gaps over 1.2 eV, it missed the refractive index measured below the gap by 3% on average."}, "notes": ["The onsets share the error of HSE06's gap. In our tests on 44 magnetic insulators of 3d metals, HSE06 missed the measured gap, mostly an edge of absorption, by 0.7 eV on average, and was usually too wide.", "The remaining notes are on the crystal's structure and ground state.", "r²SCAN can choose the wrong magnetic order, or give one to a crystal that really has none."], "caution": "Some of these results are doubtful; see the notes after them.", "values": {"refractive_index_at_long_wavelengths": 1.74, "electronic_permittivity": 3.03, "refractive_index_at_589_nm": 1.83, "refractive_index_at_589_nm_by_polarisation": {"at 23° from a": 1.67, "at 28° from c": 1.89, "along b": 1.92}, "birefringence_at_long_wavelengths": 0.186, "birefringence_at_589_nm": 0.246, "abbe_number": 7.2, "onset_of_direct_absorption_at_1_per_μm_eV": 2.92, "onset_above_band_gap_eV": 0.01, "onset_of_direct_absorption_at_10_per_μm_eV": 2.97, "direct_absorption_at_589_nm_per_μm": 0, "efficiency_of_an_ideal_solar_cell_0.5_μm_thick_by_direct_absorption_percent": 5.3}, "structure": {"cell": {"a": 5.656, "b": 8.712, "c": 9.724, "beta": 95.74}, "sites": [["Cu", "4e", 0, 0.3284, 0.25], ["Zn", "4e", 0, 0.6639, 0.25], ["Au", "4a", 0, 0, 0], ["F", "8f", 0.1078, 0.4883, 0.1415], ["F", "8f", 0.1301, 0.1796, 0.6275], ["F", "8f", 0.1527, 0.1737, 0.1471]], "relaxed_in": "r²SCAN", "starting_structure": "a calculated one from the Alexandria database"}, "ground_state": {"method": "r²SCAN", "program": "dft", "energy_above_hull_meV_per_atom": 81, "magnetic_order": "antiferromagnetic"}, "notes_on_the_results": {"notes": ["Every transition is moved up by 1.80 eV, which makes the least direct gap 2.92 eV, as in HSE06. That is also its band gap, to within 0.02 eV.", "The transition across r²SCAN's least direct gap is forbidden or nearly so: its Kane energy 2|p|²/m is under 0.01 eV. No transition at that point up to 3.0 eV higher has a mean Kane energy of 1 eV. But absorption is strong just above that gap, so the transition across the least direct gap doesn't describe the edge.", "Some polarisation reaches 1 per μm at 2.92 eV, and at 3.02 eV all of them do, a spread of 0.10 eV. The first polarisation lies at 43° from a and the last at 37° from c, 89° apart.", "Up to 10 eV, the mean ε₂, smoothed by 0.1 eV, has 5 peaks, of which the lowest in energy and the most prominent are 2.2 at 3.1 eV, 1.9 at 3.7 eV, 0.96 at 5.6 eV and 1.8 at 7.2 eV.", "Sunlight (AM1.5G) offers 2.4 mA/cm² above the band gap of 2.91 eV, of which a film 500 nm thick on a mirror, with no reflection at its front, absorbs 2.2. With only the radiative loss of a perfect absorber with that gap, a film's efficiency would be 5.3%. That is as uncertain as the absorption near the edge.", "The shift exceeds the gap that it corrects, so the strength of the absorption near the edge is uncertain. Where that absorption is strong, the index is uncertain too, even at long wavelengths. In a magnet one shift for all transitions is crude, and those within an ion's own shell, which colour many such crystals, are missing. If p, d or f levels of Au form a band edge, spin–orbit coupling mixes them, which can brighten a weak or forbidden transition, though not one that parity forbids, and can shrink the spread between polarisations.", "The remaining notes are on the crystal's structure and ground state.", "The crystal's relaxation began in space group P-31c with 18 atoms in the primitive cell, and didn't keep that symmetry.", "Against the structure on which the magnetic orders were first compared, the lowest one's relaxation strains the crystal by up to 9.7% and shifts atoms by up to 0.33 Å.", "Without a U, the gap in r²SCAN of a compound with moments on an open d shell can be several times too narrow."]}, "run_times": {"this_property": ["HSE06 single point with band energies (36 atoms, 16 k-points, bands at 4 k-points, spin-polarised): 53 s on 32 vCPUs (AMD EPYC).", "r²SCAN single point with independent-particle optics (36 atoms, 250 k-points, 288 bands, k·p interpolation between the k-points, spin-polarised): 4.2 min on 16 vCPUs (AMD EPYC).", "r²SCAN single point with independent-particle optics (36 atoms, 250 k-points, 1 k-point for the optics, 46 empty bands, spin-polarised): 4.5 min on 16 vCPUs (AMD EPYC).", "Together these used 2.8 vCPU-hours."]}}